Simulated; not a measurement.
{"formula": "KFeIO6", "space_group": "P312", "property": "orbital make-up of the electronic states", "method": {"name": "r²SCAN, with Löwdin's projections of the states", "program": "our DFT code", "known_error": "In our tests on 61 crystals, our DFT code and VASP agreed within 0.05 eV on a centre and 1 point on a share nine times in ten, but another choice of orbitals often changes a share by 10 to 60% of itself, and typically moves a centre by 0.1 eV, or by 0.3 for an early metal's d and 0.7 for a metal's p."}, "notes": ["Our DFT code projects the states on free atoms' orbitals, made orthogonal by Löwdin's method, and our own script averages over energy, so counts and shares are approximate.", "The values leave out spin–orbit coupling.", "The remaining notes are on the crystal's structure and ground state.", "r²SCAN can choose the wrong magnetic order, or give one to a crystal that really has none."], "caution": "The crystal's structure or ground state is in some doubt; see the notes after the results.", "structure": {"cell": {"a": 5.049, "c": 6.009}, "sites": [["K", "1a", 0, 0, 0], ["Fe", "1d", "1/3", "2/3", 0.5], ["I", "1f", "2/3", "1/3", 0.5], ["O", "6l", 0.3857, 0.0021, 0.6779]], "relaxed_in": "r²SCAN", "starting_structure": "a calculated one, made by putting other elements into a structure from the Materials Project or the Crystallography Open Database and relaxing it with the learned potential PET-OMat"}, "values": {"filled_shells": null, "shares_of_the_band_edges_percent": null}, "ground_state": {"method": "r²SCAN", "program": "our DFT code", "energy_above_hull_meV_per_atom": 20, "magnetic_order": "antiferromagnetic"}, "notes_on_the_results": {"notes": ["A run for this analysis departs from the ground state's: a moment differs by 1.41 μB and the gap between the same k-points is 0.79 eV in place of 0.20. So one of the two isn't converged, or they are in different states. For that reason its figures, which follow, don't count as the crystal's values. Filled states per atom, of the shells that this analysis covers, with their centre, and in brackets their mean energies around the 10% and the 90% mark: K 3p, 6.0 electrons at −11.68 eV (−11.92 to −11.44); Fe 3d, 5.9 electrons at −3.48 eV (−6.15 to −0.62); I 5p, 1.4 electrons at −7.22 eV (−7.61 to −5.06); O 2p, 4.8 electrons at −3.59 eV (−6.81 to −1.81). Energies are from the valence-band top, and states are counted down to −12 eV, or −17 for K 3p. A shell may have gaps between its marks, and a little weight in a distant band can pull either one far out. The highest energy at which K 3p holds most of the states is −11.36 eV, with no empty range between that and the next filled states.", "A run for this analysis departs from the ground state's: a moment differs by 1.41 μB and the gap between the same k-points is 0.79 eV in place of 0.20. So one of the two isn't converged, or they are in different states. For that reason its figures, which follow, don't count as the crystal's values. States within 0.3 eV of the valence-band top: 71% Fe 3d, 27% O 2p and 1% I 5p. The highest filled state itself is 71% Fe 3d, 27% O 2p and 1% I 5p. States within 0.3 eV of the conduction-band bottom: 71% Fe 3d, 25% O 2p, 1% I 5p and 3% in other orbitals. The lowest empty state itself is 63% Fe 3d, 31% O 2p, 1% I 5p and 4% in other orbitals. The analysis covers only Fe 3d, I 5p and O 2p, so any other shell, such as the s of K and Fe, counts among the other orbitals, however large its part.", "The remaining notes are on the crystal's structure and ground state.", "The pattern of the opposed spins is in doubt, since the order that was lowest in rougher runs seems to lack a change of structure by which the ground state gained.", "In its magnetic order, a distortion strains the crystal by up to 1.0% and shifts atoms by up to 0.07 Å, which is averaged out in the structure that is given.", "The ground state's band edges weren't searched for again with spin–orbit coupling, so its gap with that may be too wide.", "Without a U, the gap in r²SCAN of a compound with moments on an open d shell can be several times too narrow."]}, "run_times": {"this_property": ["Our DFT code, r²SCAN single point with density of states, 2 runs (36 atoms, 396-point k-mesh for the density of states, spin-polarised): 7.7 min (54 k-points) and 10 min (200 k-points) on 16 vCPUs (Intel Xeon)."]}}